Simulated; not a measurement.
{"formula": "PdInTaO6", "space_group": "P4_2nm", "property": "effective masses", "method": {"name": "r²SCAN without spin–orbit coupling or phonons, as the bare bands' conductivity masses, averaged over each edge's carriers at 300 K", "program": "The DFT code and BoltzTraP2 26.3.1"}, "notes": ["A carrier's mass is the harmonic mean over directions.", "The distance to the next band is the least at one k-point, among the states within 0.1 eV of the edge.", "Spin–orbit coupling on its heavy atoms can change the masses markedly.", "The remaining notes are on the crystal's structure and ground state.", "The gap of an oxide of Zn, Cd, In or tetravalent Sn in r²SCAN is often half the real one."], "caution": "Some of these results are doubtful; see the notes after them.", "structure": {"cell": {"a": 4.725, "c": 9.458}, "sites": [["Pd", "2a", 0, 0, 0], ["In", "2a", 0, 0, 0.3325], ["Ta", "2a", 0, 0, 0.6628], ["O", "4c", 0.182, 0.182, 0.8305], ["O", "4c", 0.2001, 0.2001, 0.1575], ["O", "4c", 0.2031, 0.2031, 0.5123]], "relaxed_in": "r²SCAN", "starting_structure": "a calculated one from the Alexandria database"}, "values": {"electron_mass_mₑ": 0.78, "electron_masses_by_direction_mₑ": {"in the ab plane": 0.59, "along c": 2.2}, "electron_density_of_states_mass_mₑ": 0.86, "effective_density_of_conduction_states_at_300_K_per_cm3": 2e+19, "conduction_bottom_at": "Γ", "distance_to_the_next_conduction_band_eV": 0.22, "hole_mass_mₑ": 4.2, "hole_masses_by_direction_mₑ": {"in the ab plane": 3.1, "along c": 18}, "hole_density_of_states_mass_mₑ": 5.7, "effective_density_of_valence_states_at_300_K_per_cm3": 3.4e+20, "valence_top_at": "A", "distance_to_the_next_valence_band_eV": 0.0}, "ground_state": {"method": "r²SCAN", "program": "dft", "energy_above_hull_meV_per_atom": 87, "magnetic_order": "none"}, "notes_on_the_results": {"notes": ["The gap of these bands, 1.20 eV, is well under HSE06's with spin–orbit coupling, 2.48, so their edges may be other states than the real ones, or have other shapes."], "on_the_method": {"known_error": "We have no test on bands as narrow as its holes', whose masses depend strongly on the functional, and whose real carriers often hop as small polarons."}}, "run_times": {"this_property": ["r²SCAN single point with band energies, 2 runs (18 atoms, 75 k-points): 9 s (bands at 8 k-points) and 22 s (bands at 32 k-points) on 4 vCPUs (AMD EPYC).", "r²SCAN single point with band energies, 4 runs (18 atoms, 75 k-points): from 14 s (bands at 124 k-points) to 22 s (bands at 320 k-points) on 16 vCPUs (AMD EPYC), summing to 76 s.", "BoltzTraP2, band interpolation and Boltzmann transport (18 atoms, 6 bands, 279 irreducible k-points): 10 s on 4 vCPUs (AMD EPYC).", "Together these used 23 vCPU-minutes."]}}